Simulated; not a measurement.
{"series": "Ir(CF3C(O)CC(CF3)O)(CO)2*, on the clean faces of conductors", "what_changes": "the face", "about": "These values are gathered from the members' own records, and the series may have further members that aren't given here. A pair of members is compared in the methods that have both. The methods disagree on it if two put it in opposite orders, each by more than any stated margin, and it's otherwise too close to tell if one is within that margin. Signs are counted likewise. A percentage is null where the mean size is within the margin. Agreement between methods doesn't show that they're right.", "quantities": [{"quantity": "the energy of Ir(solid) + 7 CH4(g) + 4 H2O(g) + 6 HF(g) → Ir(CF3C(O)CC(CF3)O)(CO)2* + 21 H2(g), in eV", "methods_and_checks": ["Plane-wave PAW DFT. rev-vdW-DF2 made the structures and vibrations, from starts that learned potentials proposed, and r²SCAN+rVV10, optB88-vdW and RPBE are single points on those structures. optB88-vdW is close kin to rev-vdW-DF2, so their agreement shows little, and RPBE has no dispersion, so it binds large fragments too weakly. A star marks what is adsorbed. Each fragment is alone in its cell on a clean face, where a film that grows is crowded and rough. Energies are electronic, with no zero-point energy unless they say so. Against 9 binding energies of H, O and small molecules on Ru, Rh and Ir, derived from measurements, the mean absolute error was 0.33 eV (29% of the mean size) in rev-vdW-DF2, 0.49 (43%) in r²SCAN+rVV10, 0.33 (29%) in optB88-vdW and 0.29 (25%) in RPBE. In rev-vdW-DF2, all of them were too strong. RPBE's error is mostly that of NH₃ and two alkanes, which it binds too weakly or not at all. In rev-vdW-DF2, 7 differences between them of over 0.2 eV (0.61 on average) were 25% off, and 100% had the right sign. So rev-vdW-DF2 missed our pass mark (0.2 eV and 25%, with differences under 50% off and 85% right in sign). Trends between faces are barely tested. No measured case had a halogen, a precursor or a large ligand, or was on Mo or a compound. In all 26 whole reactions that were checked against tabulated enthalpies (of metal halides, carbonyls and RuO₄), all four methods put the way from the gaseous precursor to the film too far uphill, by a mean 1.6 to 1.9 eV a molecule (47% to 57% of the mean size). Their spread doesn't show this error, and how it's shared among the steps is unknown."], "members": [{"member": "Ir(100)", "rev-vdW-DF2": 10.87, "r²SCAN+rVV10": 11.52, "optB88-vdW": 10.39, "RPBE": 14.83}, {"member": "Ir(111)", "rev-vdW-DF2": 11.72, "r²SCAN+rVV10": 12.36, "optB88-vdW": 11.24, "RPBE": 15.73}, {"member": "Ir(211)", "note": "In DFT 2 of its 4 starts didn't stay whole, and the lowest of those became Ir(CF3C(O)CC(CF3)O)(CO)* + CO*, so this minimum may be a high and short-lived one, whose energy is no guide to how strongly the face binds it.", "rev-vdW-DF2": 10.6, "r²SCAN+rVV10": 11.24, "optB88-vdW": 10.17, "RPBE": 14.43}], "agreement": {"margin": 0.05, "all methods but RPBE": {"on_each_member's_sign": {"agree": 3, "disagree": 0}, "on_each_pair's_order": {"agree": 3, "disagree": 0}}, "all methods": {"on_each_member's_sign": {"agree": 3, "disagree": 0}, "on_each_pair's_order": {"agree": 3, "disagree": 0}}, "r²SCAN+rVV10 against rev-vdW-DF2": {"on_each_member's_sign": {"agree": 3, "disagree": 0}, "on_each_pair's_order": {"agree": 3, "disagree": 0}, "mean_difference": 0.643, "mean_absolute_difference_as_percent_of_the_mean_size": 5.8, "mean_absolute_difference_in_changes_between_members_as_percent_of_their_mean_size": 0.9}, "optB88-vdW against rev-vdW-DF2": {"on_each_member's_sign": {"agree": 3, "disagree": 0}, "on_each_pair's_order": {"agree": 3, "disagree": 0}, "mean_difference": -0.463, "mean_absolute_difference_as_percent_of_the_mean_size": 4.2, "mean_absolute_difference_in_changes_between_members_as_percent_of_their_mean_size": 4.5}, "RPBE against rev-vdW-DF2": {"on_each_member's_sign": {"agree": 3, "disagree": 0}, "on_each_pair's_order": {"agree": 3, "disagree": 0}, "mean_difference": 3.93, "mean_absolute_difference_as_percent_of_the_mean_size": 35.6, "mean_absolute_difference_in_changes_between_members_as_percent_of_their_mean_size": 16.1}}}]}